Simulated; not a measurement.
{"formula": "CoAuAl2", "space_group": "P4/mmm", "property": "altermagnetism and spin splitting", "method": {"name": "r²SCAN", "program": "dft", "known_error": "Its classing of a given order agreed with a second analysis for all 137 antiferromagnets in our tests, so it is as sure as the calculated order and structure."}, "notes": ["The values leave out spin–orbit coupling.", "The remaining notes are on the crystal's structure and ground state.", "r²SCAN puts the magnetic metals Cr, Fe and Co too low in energy beside many of their compounds, so one that has been made can seem unstable, most of all where that element is among its competing phases.", "r²SCAN can give a metal moments that are too large, or that the real one lacks, and can choose the wrong order."], "values": {"is_altermagnet": false, "largest_spin_moment_within_a_sphere_μB": 1.14}, "structure": {"cell": {"a": 3.023, "c": 6.006}, "sites": [["Co", "1a", 0, 0, 0], ["Au", "1b", 0, 0, 0.5], ["Al", "2h", 0.5, 0.5, 0.2192]], "relaxed_in": "r²SCAN", "starting_structure": "a calculated one from the Alexandria database"}, "ground_state": {"method": "r²SCAN", "program": "dft", "energy_above_hull_meV_per_atom": 60, "magnetic_order": "antiferromagnetic"}, "notes_on_the_results": {"notes": ["In the calculated order, spins are parallel out to 4.28 Å, and opposed in all of the Co–Co pairs at 6.01 Å and in none at 6.05 Å. The real crystal's pattern can be another.", "It isn't an altermagnet, since a translation takes one spin's atoms to the other's, which makes the two spins' bands the same at every k-point. None of the orders that were searched is one."]}}